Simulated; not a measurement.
{"formula": "Pb2SnF8", "space_group": "C2/m", "property": "relaxed structure and formation energy", "method": {"name": "r²SCAN", "program": "dft", "known_error": "On oxides and halides in our tests, it missed measured formation enthalpies by 0.07 eV per atom and volumes by 1% on average. Its competing phases and elements may have used any of our builds. Put on one zero, their energies agreed within 0.13 meV per atom in nine of ten, but about one magnetic run in fifty ended in another state."}, "notes": ["A learned potential took the relaxation's first steps, and DFT finished it. No distortion of lower symmetry was looked for, except any that an order of spins or orbitals brings, so the crystal may be unstable against one.", "The values with spin–orbit coupling rest on a further run, with no atom moved. All the others leave it out. In our tests on four compounds of Pb, formation energies lay 0.12 eV per atom below measured enthalpies on average without the coupling, and 0.03 below with it.", "The hull is built from a list of measured and predicted phases of these elements, in the same method. Most of those were relaxed by a learned potential and then loosely by DFT, which in a few left the potential's cell as it was.", "Without spin–orbit coupling, which lowers free atoms of Tl, Pb, Bi and Po, the cohesive energy is too high.", "A label such as F1 counts that element's sites, in the structure's order.", "The formation energy is relative to fcc Pb, grey Sn and F₂ molecules.", "Our list of phases has no other structure of this formula, so none was compared.", "Without spin–orbit coupling, the gap in r²SCAN of a halide of Tl or Pb is typically about 10% too narrow.", "With spin–orbit coupling a gap in r²SCAN is usually too narrow, so it needn't be nearer the real one than the gap without."], "values": {"formation_energy_eV_per_atom": -2.663, "energy_above_hull_meV_per_atom": 0, "cohesive_energy_eV_per_atom": 4.11, "band_gap_eV": 4.59, "gap_is_direct": false, "least_direct_gap_eV": 4.78, "density_g_per_cm3": 6.2, "volume_Å3_per_atom": 16.67, "magnetic_order": "none", "formation_energy_with_spin_orbit_eV_per_atom": -2.59, "band_gap_with_spin_orbit_eV": 4.43, "least_direct_gap_with_spin_orbit_eV": 4.63, "dimensions_of_bonding": 3, "is_polar": false, "nearest_neighbours_Å": {"Sn–F": 1.95, "Pb–F": 2.36}, "neighbours": {"Pb": "8 F at 2.36 to 2.89 Å", "Sn": "6 F (2 at 1.95 and 4 at 1.99 Å) [SnF₆ octahedron]", "F1": "1 Sn at 1.95 Å and 1 Pb at 2.56 Å (Sn–F–Pb 157°)", "F2": "3 Pb (1 at 2.36, 1 at 2.40 and 1 at 2.62 Å)", "F3": "1 Sn at 1.99 Å and 2 Pb at 2.51 and 2.89 Å"}, "shortest_distances_of_other_pairs_Å": {"Pb–Pb": 3.83, "Pb–Sn": 3.95}, "lowest_mixture_of_other_formulas": [{"formula": "PbSnF6", "space_group": "P-1", "share_of_atoms": 0.727, "formation_energy_eV_per_atom": -2.695, "structure_is_from": "our own calculations"}, {"formula": "PbF2", "space_group": "Fm-3m", "share_of_atoms": 0.273, "formation_energy_eV_per_atom": -2.557, "structure_is_from": "the Materials Project"}], "energy_above_that_mixture_meV_per_atom": -5}, "structure": {"cell": {"a": 10.485, "b": 7.709, "c": 4.792, "beta": 108.77}, "sites": [["Pb", "4i", 0.3437, 0, 0.6556], ["Sn", "2a", 0, 0, 0], ["F", "4i", 0.1199, 0, 0.7632], ["F", "4i", 0.4184, 0, 0.1841], ["F", "8j", 0.1187, 0.1814, 0.2495]], "relaxed_in": "r²SCAN", "before_relaxation": {"source": "a calculated one from the Alexandria database", "space_group": "C2/m", "cell": {"a": 10.592, "b": 7.816, "c": 4.877, "beta": 108.5}, "sites": [["Pb", "4i", 0.3451, 0, 0.6609], ["Sn", "2a", 0, 0, 0], ["F", "4i", 0.1215, 0, 0.7655], ["F", "4i", 0.4174, 0, 0.1852], ["F", "8j", 0.1192, 0.1812, 0.2507]]}}, "notes_on_the_results": {"notes": ["Through its 8 F, Pb shares edges with 4 Pb and 1 Sn, and corners with 2 Pb and 3 Sn. Through its 6 F, Sn shares edges with 2 Pb, and corners with 6 Pb.", "The relaxed crystal is itself among the listed phases, one from Alexandria.", "No moments survive from a start with parallel spins.", "The band gap is indirect, from the zone-boundary point k = (0.5, 0.5, −0.5) to a point near k = (0, 0.58, 0). The least direct gap lies at a point near k = (0.02, 0.54, 0). Here k is in the reciprocal axes of the conventional cell."]}, "run_times": {"relaxation_and_ground_state": ["The learned potential PET-MAD, first guess at the structure, which DFT may not use (11 atoms): 13 s on 4 vCPUs (AMD EPYC).", "r²SCAN single point, 2 runs (11 atoms): 3 s (32 k-points) and 13 s (60 k-points, spin-polarised) on 4 vCPUs.", "r²SCAN relaxation, 2 runs (11 atoms): 16 s (60 k-points, 7 steps) and 24 s (224 k-points, 2 steps) on 4 vCPUs (Intel Xeon 6975P-C).", "r²SCAN single point with band energies, 3 runs (11 atoms, 60 k-points): from 10 s (bands at 90 k-points) to 15 s (bands at 53 k-points) on 4 vCPUs, summing to 37 s.", "r²SCAN+SOC single point with band energies (11 atoms, 32 k-points, bands at 13 k-points): 23 s on 4 vCPUs (Intel Xeon Platinum 8259CL).", "r²SCAN+SOC single point with band energies (11 atoms, 32 k-points, with a search for the band edges over many further k-points): 3 s on one H100 GPU.", "Together these used 8.6 vCPU-minutes and 3 s of an H100."]}}